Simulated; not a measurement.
{"formula": "Cr3Co2Ga2", "space_group": "R3m", "property": "relaxed structure and formation energy", "method": {"name": "r²SCAN", "program": "dft", "known_error": "On magnetic metals in our tests, it missed measured formation enthalpies by 0.08 eV per atom and volumes by 2% on average. Its competing phases and elements may have used any of our builds. Put on one zero, their energies agreed within 0.13 meV per atom in nine of ten, but about one magnetic run in fifty ended in another state."}, "notes": ["A learned potential took the relaxation's first steps, and DFT finished it. No distortion of lower symmetry was looked for, except any that an order of spins or orbitals brings, so the crystal may be unstable against one.", "The hull is built from a list of measured and predicted phases of these elements, in the same method. Most of those were relaxed by a learned potential and then loosely by DFT, which in a few left the potential's cell as it was.", "In our tests the cohesive energies of 22 transition metals missed by 0.4 eV per atom on average, and a compound carries its elements' errors in proportion.", "The states at the Fermi level are averaged over about 0.1 eV.", "A label such as Cr1 counts that element's sites, in the structure's order.", "Our list of phases has no other structure of this formula, so none was compared.", "r²SCAN puts the magnetic metals Cr, Fe and Co too low in energy beside many of their compounds, so one that has been made can seem unstable, most of all where that element is among its competing phases. In our tests, the formation energies of CoSb, Co₂P, Zr₂Co, HfCo₂, FeGe, FeSi and Cr₃Si lay about 0.1 to 0.2 eV per atom above measured ones, but those of Pt's alloys with Cr or Fe (CrPt₃, FePt, FePt₃ and Fe₃Pt) lay about as far below.", "r²SCAN can give a metal moments that are too large, or that the real one lacks, and can choose the wrong order.", "r²SCAN's large moments on Cr made several metals' volumes over 5% too large in our tests."], "caution": "Some of these results are doubtful; see the notes after them.", "structure": {"cell": {"a": 4.093, "c": 18.027}, "sites": [["Cr", "3a", 0, 0, 0], ["Cr", "3a", 0, 0, 0.2768], ["Cr", "3a", 0, 0, 0.5703], ["Co", "3a", 0, 0, 0.1387], ["Co", "3a", 0, 0, 0.711], ["Ga", "3a", 0, 0, 0.4196], ["Ga", "3a", 0, 0, 0.8501]], "relaxed_in": "r²SCAN", "before_relaxation": {"source": "a calculated one from the Open Quantum Materials Database", "space_group": "R3m", "cell": {"a": 4.005, "c": 17.875}, "sites": [["Cr", "3a", 0, 0, 0], ["Cr", "3a", 0, 0, 0.2848], ["Cr", "3a", 0, 0, 0.5786], ["Co", "3a", 0, 0, 0.143], ["Co", "3a", 0, 0, 0.7105], ["Ga", "3a", 0, 0, 0.4268], ["Ga", "3a", 0, 0, 0.8565]]}}, "values": {"formation_energy_eV_per_atom": -0.037, "energy_above_hull_meV_per_atom": 71, "cohesive_energy_eV_per_atom": 3.69, "band_gap_eV": 0.0, "states_at_fermi_level_per_eV_per_atom": 0.39, "unenhanced_sommerfeld_coefficient_mJ_per_K2_per_mol_of_atoms": 0.91, "density_g_per_cm3": 7.87, "volume_Å3_per_atom": 12.45, "magnetic_order": "antiferromagnetic", "kind_of_order_is_decided_in_this_method": false, "net_moment_μB_per_formula_unit": 0.0, "dimensions_of_bonding": 3, "is_polar": true, "nearest_neighbours_Å": {"Cr–Cr": 2.47, "Co–Ga": 2.48, "Cr–Co": 2.49}, "neighbours": {"Cr1": "4 Co (3 at 2.49 and 1 at 2.50 Å), 6 Cr (3 at 2.57 and 3 at 2.93 Å) and 4 Ga (1 at 2.70 and 3 at 2.83 Å)", "Cr2": "6 Cr (3 at 2.47 and 3 at 2.57 Å), 1 Co at 2.49 Å and 4 Ga (1 at 2.57 and 3 at 2.90 Å)", "Cr3": "6 Cr (3 at 2.47 and 3 at 2.93 Å), 4 Co (1 at 2.54 and 3 at 2.95 Å) and 4 Ga (3 at 2.55 and 1 at 2.72 Å)", "Co1": "5 Cr (1 at 2.49, 1 at 2.50 and 3 at 2.95 Å), 6 Ga (3 at 2.50 and 3 at 2.54 Å) and 3 Co at 2.91 Å", "Co2": "4 Ga (3 at 2.48 and 1 at 2.51 Å), 4 Cr (3 at 2.49 and 1 at 2.54 Å) and 3 Co at 2.91 Å", "Ga1": "6 Co (3 at 2.48 and 3 at 2.54 Å), 5 Cr (1 at 2.57, 1 at 2.72 and 3 at 2.83 Å) and 3 Ga at 2.94 Å", "Ga2": "4 Co (3 at 2.50 and 1 at 2.51 Å), 7 Cr (3 at 2.55, 1 at 2.70 and 3 at 2.90 Å) and 3 Ga at 2.94 Å"}, "lowest_mixture_of_other_formulas": [{"formula": "CoGa", "space_group": "Pm-3m", "share_of_atoms": 0.571, "formation_energy_eV_per_atom": -0.189, "structure_is_from": "the Materials Project"}, {"formula": "Cr", "share_of_atoms": 0.429}], "energy_above_that_mixture_meV_per_atom": 71}, "notes_on_the_results": {"notes": ["The formation energy is relative to antiferromagnetic bcc Cr, ferromagnetic fcc Co (lower in r²SCAN than its usual form) and α-Ga.", "The magnetic order is undecided, since the lowest states are too close to rank with confidence."]}, "run_times": {"relaxation_and_ground_state": ["The learned potential PET-OMat, first guess at the structure, which DFT may not use (7 atoms): 7 s on 4 vCPUs (Intel Xeon).", "r²SCAN single point (7 atoms, 108 k-points, spin-polarised): 2.5 min on 4 vCPUs (Intel Xeon).", "r²SCAN relaxation, 3 runs (spin-polarised): from 14 s (7 atoms, 500 k-points, 7 steps) to 27 s (14 atoms, 240 k-points, 7 steps) on 16 vCPUs, summing to 66 s.", "r²SCAN single point, 18 runs (7 atoms, light settings): from 14 s (500 k-points) to 1.7 min (500 k-points, spin-polarised) on 4 vCPUs (Intel Xeon), summing to 14 min.", "r²SCAN single point, 27 runs (spin-polarised): from 8 s to 2.1 min (both of those: 14 atoms, 392 k-points, light settings) on 16 vCPUs, summing to 14 min.", "r²SCAN single point with band energies (14 atoms, 675 k-points, bands at 140 k-points, spin-polarised): 62 s on 16 vCPUs (Intel Xeon).", "Together these used 5.5 vCPU-hours."]}}